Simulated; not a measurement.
{"formula": "Cs3ZnCl5", "space_group": "I4/mcm", "property": "electric field gradients and quadrupole couplings", "method": {"name": "r²SCAN+rVV10", "program": "dft", "known_error": "In our tests on 74 crystals, 83 quadrupole couplings of various elements lay typically 10% from the measured ones, and within 25% four times in five, though small ones can be far off."}, "notes": ["The gradients are for atoms at rest. Vzz is the tensor's principal value of largest size. A coupling is the size of eQVzz/h, for the isotope's tabulated quadrupole moment Q (Stone, IAEA, INDC(NDS)-0833, 2021). A site's number counts its element's sites in the structure's order.", "The remaining notes are on the crystal's structure and ground state.", "The gap of a halide in r²SCAN+rVV10 is typically 25 to 35% too narrow, by our tests."], "values": {"sites": {"Cs1": {"Vzz_1e21_V_per_m2": -3.43, "asymmetry": 0.0, "isotope": "133Cs", "quadrupole_coupling_size_MHz": 0.284, "highest_NQR_line_MHz": 0.061}, "Cs2": {"Vzz_1e21_V_per_m2": -6.99, "asymmetry": 0.02, "isotope": "133Cs", "quadrupole_coupling_size_MHz": 0.58, "highest_NQR_line_MHz": 0.124}, "Zn": {"Vzz_1e21_V_per_m2": -0.35, "asymmetry": 0.0, "isotope": "67Zn", "quadrupole_coupling_size_MHz": 1.03, "highest_NQR_line_MHz": 0.308}, "Cl1": {"Vzz_1e21_V_per_m2": 0.58, "asymmetry": 0.0, "Vzz_axis": "along c (towards a neighbouring Cs)", "isotope": "35Cl", "quadrupole_coupling_size_MHz": 1.14, "highest_NQR_line_MHz": 0.571}, "Cl2": {"Vzz_1e21_V_per_m2": 9.91, "asymmetry": 0.05, "Vzz_axis": "towards a neighbouring Zn", "isotope": "35Cl", "quadrupole_coupling_size_MHz": 19.6, "highest_NQR_line_MHz": 9.79}}}, "structure": {"cell": {"a": 9.095, "c": 14.392}, "sites": [["Cs", "4a", 0, 0, 0.25], ["Cs", "8h", 0.161, 0.661, 0], ["Zn", "4b", 0, 0.5, 0.25], ["Cl", "4c", 0, 0, 0], ["Cl", "16l", 0.1423, 0.6423, 0.342]], "relaxed_in": "r²SCAN+rVV10", "starting_structure": "a measured one from the Crystallography Open Database"}, "ground_state": {"method": "r²SCAN+rVV10", "program": "dft", "energy_above_hull_meV_per_atom": 0, "magnetic_order": "none"}, "notes_on_the_results": {"notes": ["By Löwdin's projections, Cl1's p orbital along the axis of Vzz holds 1.84 electrons, and the two across it 1.83 each on average; Cl2's p orbital along the axis of Vzz holds 1.78 electrons, and the two across it 1.88 each on average. These counts move charge from anions to cations, so they compare only between sites with like neighbours, and to about 0.03 electron. In our tests an imbalance of under 0.2 electron followed the gradient poorly."]}, "run_times": {"this_property": ["r²SCAN+rVV10 single point with electric field gradients (18 atoms, 75 k-points): 30 s on 4 vCPUs (AMD EPYC).", "r²SCAN+rVV10 single point (18 atoms, 75 k-points): 39 s on 4 vCPUs (AMD EPYC).", "Together these used 4.6 vCPU-minutes."]}}